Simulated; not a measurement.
{"formula": "Ba2ScIrO6", "space_group": "Fm-3m", "property": "magnetic ordering temperature, exchange couplings and magnons", "method": {"name": "r²SCAN linear response, with a classical Monte Carlo", "program": "The DFT code and UppASD 6.0.2"}, "notes": ["These values belong to the calculated collinear order, which may well not be the real one, and another order would have others.", "The spins are turned slightly, with all the electrons free to relax, and the energy is mapped on E = −Σ J e·e over pairs of unit vectors, so a positive J favours parallel spins.", "The Curie–Weiss temperature is much rougher than an ordering temperature, and can have the wrong sign where couplings compete.", "A coupling's neighbours are the number of such pairs that an atom of its first site has, on average.", "The values leave out spin–orbit coupling.", "The remaining notes are on the crystal's structure and ground state.", "Without a U, r²SCAN can turn an insulating oxide or halide with moments into a metal.", "The magnetic orders were compared without spin–orbit coupling, which is strong on Ir, and can change which is lowest.", "r²SCAN can give a metal moments that are too large, or that the real one lacks, and can choose the wrong order."], "caution": "Some of these results are doubtful; see the notes after them.", "values": {"curie_temperature_K": 233, "mean_field_temperature_K": 321, "curie_weiss_temperature_K": 321, "model_keeps_the_order": true, "magnon_bandwidth_meV": 128, "spin_wave_stiffness_meV_Å2": 329, "exchange_stiffness_pJ_per_m": 2.0, "mean_spins_with_what_they_induce_μB": {"Ir": 2.0}, "chief_couplings": [{"pair": "Ir–Ir", "distance_Å": 5.76, "neighbours": 12, "J_meV": 8.4}, {"pair": "Ir–Ir", "distance_Å": 8.14, "neighbours": 6, "J_meV": -2.1}, {"pair": "Ir–Ir", "distance_Å": 9.97, "neighbours": 24, "J_meV": -0.22}]}, "structure": {"cell": {"a": 8.145}, "sites": [["Ba", "8c", 0.25, 0.25, 0.25], ["Sc", "4a", 0, 0, 0], ["Ir", "4b", 0.5, 0.5, 0.5], ["O", "24e", 0.2577, 0, 0]], "relaxed_in": "r²SCAN", "starting_structure": "a guess, made by putting other elements into a known structure and scaling its cell"}, "ground_state": {"method": "r²SCAN", "program": "dft", "energy_above_hull_meV_per_atom": 0, "magnetic_order": "ferromagnetic"}, "notes_on_the_results": {"notes": ["An oxide or a halide without a gap is often a false metal, whose couplings can be far from the real crystal's.", "In this calculation it is a metal. The moment on O (0.15 μB) counts as induced, and not as a spin. Induced moments are by Hirshfeld's partitioning.", "All of one atom's couplings add up to: Ir +82.9 meV. The model fades them out between 12 and 24 Å, and each sum is of the faded ones, though the chief couplings are given whole.", "In the model this order is stable against every small turn, so no spiral, canting or other order lies lower.", "The magnons are from linear spin-wave theory without anisotropy. The higher magnons would be broadened by the electrons' spin flips.", "The response is on a k-mesh of 432 points, with a smearing of 0.1 eV.", "A metal's distant couplings converge slowly. In our test on 142 metals of up to 16 atoms, by the force theorem, a k-mesh 1.5 times as fine, with the couplings faded out by 36 Å, changed the mean-field temperature by a median 1%. It changed those stiffnesses and magnon speeds that we would give as values by a median 3%, and one in ten by over 14%, and it reversed the order's stability against small turns in 9 of the metals.", "The remaining notes are on the crystal's structure and ground state.", "The crystal's relaxation began in space group P2_1/c with 20 atoms in the primitive cell, and ended within 0.03 Å of the higher symmetry of space group Fm-3m.", "The Ir ions lie on a symmetry axis and, by a rough count from the net moment, may have their d level partly filled. Uniform strains that split it led to no clearly lower state, but no run started from a Jahn–Teller distortion that alternates from ion to ion. So r²SCAN could have missed a gap that needs such a distortion, or an order of the orbitals or charges.", "By the formula's charges, its Ir has four 5d electrons, and in an octahedron spin–orbit coupling usually leaves such an ion with no moment (J = 0). So the real crystal may well have no moments on Ir, and no order of them. In our tests K₂OsBr₆ and Ba₂YIrO₆ kept their moments even with the coupling, though both are really non-magnetic (Warzanowski et al., doi:10.1103/PhysRevB.108.125120, 2023; and Hammerath et al., arXiv:1707.06027, 2017)."]}, "run_times": {"this_property": ["r²SCAN single point (20 atoms, 64 k-points, spin-polarised, light settings): 13 s on 4 vCPUs (AMD EPYC).", "r²SCAN single point with exchange couplings (20 atoms, 432 k-points, spin-polarised): 5.4 min on 8 vCPUs (Intel Xeon).", "UppASD, classical Heisenberg Monte Carlo temperature scan with the model's ground state and spin waves (2 spins and 428 couplings per cell, supercells of some thousands of spins): 2.5 min on 2 vCPUs (AMD EPYC).", "Together these used 49 vCPU-minutes."]}}